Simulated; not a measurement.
{"formula": "In2AsSe", "space_group": "R-3m", "property": "vacancy", "of": {"defect": "In vacancy", "charge": 0}, "method": {"name": "r²SCAN supercell, relaxed in a fixed cell", "program": "dft", "known_error": "In 25 pure metals the vacancy's energy was 0.3 eV from the measured one on average and up to 1.1 eV off; no alloy or metallic compound was checked, and of magnetic compounds only two oxides, whose O vacancies were 0.3 and 0.9 eV too high."}, "notes": ["It is in a supercell of 48 atoms that repeats every 10.8 Å.", "Its cell was run without spin, so no moment was looked for.", "In the compound the chemical potential of In is at most its element's, and wherever it is lower, the vacancy costs less by as much."], "caution": "Some of these results are doubtful; see the notes after them.", "values": {"formation_energy_with_its_atom_put_in_its_element_eV": 0.89, "the_same_with_no_atom_moved_eV": 1.27, "element_as": "tetragonal In (space group I4/mmm)", "change_of_net_moment_muB": null}, "structure": {"cell": {"a": 4.069, "c": 19.889}, "sites": [["In", "6c", 0, 0, 0.2556], ["As", "3a", 0, 0, 0], ["Se", "3b", 0, 0, 0.5]], "relaxed_in": "r²SCAN", "starting_structure": "a calculated one from the Alexandria database"}, "ground_state": {"method": "r²SCAN", "program": "dft", "energy_above_hull_meV_per_atom": 117, "magnetic_order": "none"}, "notes_on_the_results": {"notes": ["The energy with no atom moved is rough, since it adds the gain by relaxing as found on the relaxation's coarser k-points.", "Relaxing moves the nearest atoms: 3 As by 0.08 Å outwards; 3 Se by 0.10 Å outwards.", "The final run's finer k-points lowered the vacancy's energy by 0.10 eV, which is included. A learned potential (PET-OMat) gave DFT its first guess, and found no other low minimum by pushing the atoms around this vacancy."]}, "run_times": {"this_property": ["The learned potential PET-OMat, relaxations of a supercell with a vacancy (47 atoms, 1 defect position): 42 s on 16 vCPUs (AMD EPYC).", "r²SCAN relaxation in a fixed cell, 2 runs (16 k-points, 4 steps): 40 s (47 atoms) and 59 s (48 atoms) on 16 vCPUs (AMD EPYC).", "r²SCAN single point, 2 runs (4 atoms): 7 s (192 k-points) and 29 s (1,536 k-points) on 4 vCPUs (AMD EPYC).", "r²SCAN single point, 2 runs (47 atoms): 29 s (16 k-points) and 2.7 min (128 k-points) on 16 vCPUs (AMD EPYC).", "Together these used 91 vCPU-minutes.", "Its runs, timed or not, include those on the perfect crystal, but not any shared ones behind its element's energy."]}}